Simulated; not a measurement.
{"formula": "Ra4AcMn3O12", "space_group": "R-3m", "property": "relaxed structure and formation energy", "method": {"name": "r²SCAN+U (U = 1.7 eV on Mn)", "program": "dft", "known_error": "On oxides and halides with a U in our tests, it missed measured formation enthalpies by 0.03 eV per atom and volumes by 1% on average."}, "notes": ["DFT took every step of the relaxation. No distortion of lower symmetry was looked for, except any that an order of spins or orbitals brings, so the crystal may be unstable against one.", "The values with spin–orbit coupling rest on a further run, with no atom moved and the spins started along c. All the others leave it out.", "The hull is built from a list of measured and predicted phases of these elements, in the same method. Most of those were relaxed by a learned potential and then loosely by DFT, which in a few left the potential's cell as it was.", "The energies of the metals with a U, and of O₂, F₂ and Cl₂, each have a shift that is fitted to measured formation enthalpies.", "The states at the Fermi level are averaged over about 0.1 eV.", "A label such as Ra1 counts that element's sites, in the structure's order.", "The formation energy is relative to bcc Ra, Mn's fitted energy, fcc Ac and O₂'s fitted energy.", "Our list of phases has no other structure of this formula, so none was compared.", "Nearly all the compounds of Ra from which the hull is built are copies of like elements' compounds, so a missing competing phase is likelier than usual.", "Radium and actinium have no stable isotopes, so this crystal is radioactive.", "r²SCAN+U can choose the wrong magnetic order, or give one to a crystal that really has none."], "caution": "Some of these results are doubtful; see the notes after them.", "structure": {"cell": {"a": 5.96, "c": 30.156}, "sites": [["Ra", "6c", 0, 0, 0.2255], ["Ra", "6c", 0, 0, 0.3683], ["Mn", "3a", 0, 0, 0], ["Mn", "6c", 0, 0, 0.0855], ["Ac", "3b", 0, 0, 0.5], ["O", "18h", 0.1426, 0.8574, 0.9601], ["O", "18h", 0.1523, 0.8477, 0.116]], "relaxed_in": "r²SCAN+U (U = 1.7 eV on Mn)", "before_relaxation": {"source": "a guess, made by putting other elements into another crystal's structure, with its cell estimated from like compounds, by learned potentials and a fit to DFT's volumes", "space_group": "R-3m", "cell": {"a": 5.99, "c": 30.348}, "sites": [["Ra", "6c", 0, 0, 0.2319], ["Ra", "6c", 0, 0, 0.3687], ["Mn", "3a", 0, 0, 0], ["Mn", "6c", 0, 0, 0.084], ["Ac", "3b", 0, 0, 0.5], ["O", "18h", 0.1457, 0.8543, 0.9614], ["O", "18h", 0.1546, 0.8454, 0.1135]]}}, "values": {"formation_energy_eV_per_atom": -2.58, "energy_above_hull_meV_per_atom": 39, "band_gap_eV": 0.0, "states_at_fermi_level_per_eV_per_atom": 0.47, "unenhanced_sommerfeld_coefficient_mJ_per_K2_per_mol_of_atoms": 1.12, "density_g_per_cm3": 7.99, "volume_Å3_per_atom": 15.46, "magnetic_order": "ferromagnetic", "kind_of_order_is_decided_in_this_method": true, "net_moment_μB_per_formula_unit": 8.01, "formation_energy_with_spin_orbit_eV_per_atom": -2.582, "band_gap_with_spin_orbit_eV": 0.0, "states_at_fermi_level_with_spin_orbit_per_eV_per_atom": 0.39, "dimensions_of_bonding": 3, "is_polar": false, "nearest_neighbours_Å": {"Mn–O": 1.82, "Ac–O": 2.41, "Ra–O": 2.84}, "neighbours": {"Ra1": "12 O (3 at 2.84, 6 at 2.99 and 3 at 3.66 Å) and 3 Mn at 3.51 Å [distorted RaO₁₂ cuboctahedron]", "Ra2": "12 O (6 at 2.99, 3 at 3.00 and 3 at 3.08 Å) [RaO₁₂ anticuboctahedron]", "Mn1 and Mn2": "6 O at 1.82 to 2.01 Å [MnO₆ octahedron, uneven bonds, angles 79 to 97°]", "Ac": "6 O at 2.41 Å [AcO₆ octahedron, angles 84 to 96°]", "O1": "2 Mn at 1.90 and 2.01 Å (82° apart) and 4 Ra (1 at 2.84, 2 at 2.99 and 1 at 3.00 Å)", "O2": "1 Mn at 1.82 Å, 1 Ac at 2.41 Å and 4 Ra (2 at 2.99, 1 at 3.08 and 1 at 3.66 Å)"}, "shortest_distances_of_other_pairs_Å": {"Mn–Mn": 2.58, "Ra–Ac": 3.87}, "lowest_mixture_of_other_formulas": [{"formula": "Ra6Mn5O16", "space_group": "Cmce", "share_of_atoms": 0.675, "formation_energy_eV_per_atom": -2.506, "structure_is_by_analogy": true}, {"formula": "Ac2O3", "space_group": "P-3m1", "share_of_atoms": 0.125, "formation_energy_eV_per_atom": -3.688, "structure_is_from": "the Materials Project"}, {"formula": "RaMnO3", "space_group": "P6_3/mmc", "share_of_atoms": 0.125, "formation_energy_eV_per_atom": -2.487, "structure_is_by_analogy": true}, {"formula": "RaO2", "space_group": "I4/mmm", "share_of_atoms": 0.075, "formation_energy_eV_per_atom": -2.065, "structure_is_by_analogy": true}], "energy_above_that_mixture_meV_per_atom": 39}, "notes_on_the_results": {"notes": ["Through its 12 O, Ra1 shares faces with 7 Ra, 4 Mn and 3 Ac, and corners with 9 Ra and 3 Mn. Through its 12 O, Ra2 shares faces with 7 Ra, 6 Mn and 1 Ac, and corners with 9 Ra and 3 Mn. Through its 6 O, Mn1 shares faces with 6 Ra and 2 Mn, and corners with 6 Ra. Through its 6 O, Mn2 shares faces with 7 Ra and 1 Mn, and corners with 3 Ra and 3 Ac. Through its 6 O, Ac shares faces with 8 Ra, and corners with 6 Mn.", "The relaxed crystal is itself among the listed phases, one built by analogy with a form of Ba₄CeMn₃O₁₂.", "Occupations of the d shells' natural orbitals, out of 1 for each spin, with U = 1.7 eV on Mn: Mn1, majority 0.98 × 3, 0.50 × 2 and minority 0.34 × 2, 0.15, 0.13 × 2; Mn2, majority 0.98 × 2, 0.95, 0.50 × 2 and minority 0.33 × 2, 0.15, 0.14 × 2.", "The electrons with a U may settle in several states, and this is the lowest that a search found in this cell.", "Its Fermi level lies about 0.2 eV below a gap of about 2.7 eV, with 1 hole between them for every 20 atoms. A functional without exact exchange, or a high symmetry, can spread out a carrier that the real crystal traps.", "The crystal comes out as a metal with its U, which suits insulators: a U favours moments, and an order of charges or orbitals that would open a gap can be missed."]}, "run_times": {"relaxation_and_ground_state": ["r²SCAN+U single point, 20 runs (20 atoms): from 15 s (64 k-points, light settings) to 89 s (32 k-points, spin-polarised) on 4 vCPUs (AMD EPYC), summing to 13 min.", "r²SCAN+U single point, 21 runs (spin-polarised): from 13 s (20 atoms, 128 k-points, light settings) to 8.2 min (40 atoms, 32 k-points, light settings) on 16 vCPUs, summing to 30 min.", "r²SCAN+U single point, 3 runs (spin-polarised): from 95 s (40 atoms, 200 k-points) to 8.9 min (80 atoms, 100 k-points) on 32 vCPUs, summing to 14 min.", "r²SCAN+U search for the lowest filling of the orbitals, 2 runs (20 atoms, 16 k-points, spin-polarised, light settings): 15 s each on 4 vCPUs (AMD EPYC).", "r²SCAN+U relaxation, 4 runs (spin-polarised): from 2.2 min (20 atoms, 196 k-points, 9 steps) to 14 min (40 atoms, 100 k-points, 9 steps) on 16 vCPUs (AMD EPYC), summing to 21 min.", "r²SCAN+U relaxation (80 atoms, 40 k-points, spin-polarised, 7 steps): 17 min on 32 vCPUs (AMD EPYC).", "r²SCAN+U single point with band energies, 2 runs (20 atoms, 400 k-points, spin-polarised): 50 s (bands at 98 k-points) and 1.8 min (bands at 3 k-points) on 16 vCPUs.", "r²SCAN+U single point with density of states (20 atoms, 64 k-points, 512-point k-mesh for the density of states, spin-polarised): 58 s on 16 vCPUs (Intel Xeon).", "r²SCAN+U+SOC single point with density of states (20 atoms, 64 k-points, 512-point k-mesh for the density of states): 6.0 min on 16 vCPUs (Intel Xeon).", "Together these used 34 vCPU-hours."]}}